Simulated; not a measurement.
{"formula": "Ca2NbWO6", "space_group": "P2_1/c", "property": "lattice thermal conductivity", "of": {"temperature_K": 300}, "method": {"name": "the phonons' Boltzmann equation with three-phonon, four-phonon and isotope scattering but none by spins, and wave-like tunnelling between branches, on forces from r²SCAN+U", "program": "The DFT code, phono3py 4.13 and FourPhonon 1.3, with our own scripts for the force constants", "known_error": "In our test of r²SCAN near 300 K on 44 crystals that are bonded in three dimensions, it lay typically 13% above single crystals' measured values and 50% above polycrystals', and one in ten was off by a factor of 2. None of those was a metal or a magnet, or held hydrogen."}, "notes": ["The crystal is taken as perfectly ordered, and any mixing of its elements on one kind of site, as in a solid solution, would usually lower the conductivity, and greatly if their masses differ widely.", "The conductivity is a mean over directions, for the perfect lattice as it is at 0 K, whether or not that survives to this temperature.", "The force constants were fitted to the forces in 70 randomly displaced supercells, with Born charges found by perturbation theory with PBEsol+U, on the crystal as relaxed in that, with a U of 6.2 eV on W.", "The forces are those of the antiferromagnetic state that was calculated, at 0 K. Heat that the spins carry is left out, and so is their scattering of phonons. That scattering would lower the lattice's part, above all where the spins are disordered. In our test at 300 K, MnF₂, MnO and MnTe, and NiO and Fe₂O₃ with a U, came out at 0.7 to 1.4 times their measured conductivities, but Cr₂O₃ at 3.4 times.", "The strongest bonds set the cubic forces' share, which says little of a loosely held atom.", "The carriers' medians are weighted by the heat that each mode carries, and that of the free path needn't be the product of the other two. These medians follow whichever modes still carry the heat, so more scattering can raise them.", "Branches are counted from the lowest at each wavevector.", "The phonons' mesh has 315 wavevectors, and a listed mode's share of the heat is that of all its equivalent wavevectors together. The modes nearest Γ also stand for the longer waves that the mesh misses, so their shares, and those of the lowest frequencies, depend on the mesh.", "Tunnelling between branches is in the conductivity, and is left out of the shares of the heat and of the medians.", "An element's sites are numbered in the order in which the structure lists them.", "The heat capacity and the diffusivity too are the vibrations' alone.", "Wavevectors q are in the reciprocal axes of the conventional cell.", "The values leave out spin–orbit coupling.", "The remaining notes are on the crystal's structure and ground state.", "The gap in r²SCAN+U may be too narrow, but a U on Mo or W can also open a gap in a crystal that is really a metal.", "The magnetic orders were compared without spin–orbit coupling, which is strong on W, and can change which is lowest.", "r²SCAN+U can choose the wrong magnetic order, or give one to a crystal that really has none."], "caution": "The crystal's structure or ground state is in some doubt; see the notes after the results.", "values": {"conductivity_W_per_m_K": 5.2, "conductivity_by_axis_W_per_m_K": {"a": 5.3, "b": 5.2, "c": 5.2}, "isotopically_pure_conductivity_W_per_m_K": 5.3, "conductivity_in_100_nm_grains_W_per_m_K": 3.8, "conductivity_by_axis_within_one_100_nm_grain_W_per_m_K": {"a": 3.9, "b": 3.8, "c": 3.8}, "frequency_below_which_heat_is_carried_in_100_nm_grains_cm-1": {"50%": 81, "90%": 242}, "percent_of_heat_by_the_lowest_three_branches_in_100_nm_grains": 66, "lattice_thermal_diffusivity_mm2_per_s": 1.9, "isochoric_heat_capacity_MJ_per_m3_K": 2.69, "heat_carriers": {"median_free_path_nm": 34, "median_speed_km_per_s": 3.3, "median_lifetime_ps": 8.7, "percent_of_heat_capacity_that_carries_half_the_heat": 0.64}, "frequency_below_which_heat_is_carried_cm-1": {"50%": 71, "90%": 191}, "percent_of_heat_by_frequency_cm-1": {"0 to 50": 29, "50 to 100": 46, "100 to 150": 11, "150 to 200": 5, "200 to 250": 3, "250 to 300": 2, "300 to 350": 1, "over 350": 4}, "percent_of_heat_by_branch": {"1": 27, "2": 25, "3": 24, "4": 4, "5": 2, "6": 1, "7 to 60": 17}, "modes_that_carry_the_most_heat": [{"branch": 3, "at": "q = (1/9, 0, −1/45)", "equivalent_wavevectors": 2, "frequency_cm-1": 49, "speed_km_per_s": 6.1, "lifetime_ps": 22, "percent_of_heat": 3.2}, {"branch": 3, "at": "q = (0, 1/7, 0)", "equivalent_wavevectors": 2, "frequency_cm-1": 58, "speed_km_per_s": 6.7, "lifetime_ps": 14, "percent_of_heat": 2.9}, {"branch": 3, "at": "q = (1/9, 1/7, −2/9)", "equivalent_wavevectors": 4, "frequency_cm-1": 79, "speed_km_per_s": 6.3, "lifetime_ps": 9.6, "percent_of_heat": 2.7}, {"branch": 3, "at": "q = (0, 1/7, 1/5)", "equivalent_wavevectors": 4, "frequency_cm-1": 79, "speed_km_per_s": 6.1, "lifetime_ps": 10, "percent_of_heat": 2.7}, {"branch": 3, "at": "q = (1/9, 1/7, −1/45)", "equivalent_wavevectors": 4, "frequency_cm-1": 81, "speed_km_per_s": 6.4, "lifetime_ps": 8.7, "percent_of_heat": 2.5}, {"branch": 3, "at": "q = (1/9, 0, −2/9)", "equivalent_wavevectors": 2, "frequency_cm-1": 52, "speed_km_per_s": 6.2, "lifetime_ps": 16, "percent_of_heat": 2.5}, {"branch": 3, "at": "q = (0, 0, 1/5)", "equivalent_wavevectors": 2, "frequency_cm-1": 60, "speed_km_per_s": 6.8, "lifetime_ps": 12, "percent_of_heat": 2.3}, {"branch": 1, "at": "q = (1/9, 0, −1/45)", "equivalent_wavevectors": 2, "frequency_cm-1": 26, "speed_km_per_s": 3.8, "lifetime_ps": 42, "percent_of_heat": 2.2}], "heat_capacity_weighted_anharmonic_linewidth_percent_of_frequency": 2.2, "cubic_forces_at_classical_thermal_displacements_percent_of_harmonic": 16, "four_phonon_percent_of_heat_carrying_phonons_scattering": 9, "tunnelling_percent_of_conductivity": 10}, "structure": {"cell": {"a": 5.48, "b": 5.682, "c": 9.602, "beta": 125.04}, "sites": [["Ca", "4e", 0.2401, 0.0526, 0.7523], ["Nb", "2a", 0, 0, 0], ["W", "2d", 0.5, 0, 0.5], ["O", "4e", 0.1364, 0.2109, 0.4452], ["O", "4e", 0.2485, 0.6935, 0.4538], ["O", "4e", 0.3403, 0.0368, 0.243]], "relaxed_in": "r²SCAN+U (U = 3 eV on W)", "starting_structure": "a guess, made by putting other elements into a known structure and scaling its cell"}, "ground_state": {"method": "r²SCAN+U", "program": "dft", "energy_above_hull_meV_per_atom": 63, "magnetic_order": "antiferromagnetic"}, "notes_on_the_results": {"notes": ["The conductivity would be 10% higher without four-phonon scattering, and unchanged in the relaxation-time approximation.", "Our own correction for the longest sound waves, which phono3py's mesh samples poorly, gives 16% of the conductivity.", "The grains' walls are taken to scatter every phonon. The conductivity in grains includes 0.52 W/(m K) of tunnelling, which was calculated again with the walls' scattering added to the modes' widths. The values by axis within one grain include tunnelling.", "Tunnelling isn't calculated again for the mean values without four-phonon scattering and with one isotope of each element, but is held at 0.51 W/(m K).", "By the fitted force constants, the lowest optical mode at Γ is 97 cm⁻¹, moving the atoms mostly along a, with 46% of its kinetic energy on W, 21% on Nb, 21% on O (11% on O2) and 11% on Ca; and the lowest mode of the waves that double the cell, at q = (0, 0, 1/2), is 62 cm⁻¹, moving the atoms mostly along a, with 43% of its kinetic energy on W, 21% on O, 21% on Nb and 15% on Ca. A mode can be low because its atoms are heavy, so these shares needn't show which atom is held most loosely.", "A separate calculation of its harmonic spectrum, by frozen waves, found no imaginary mode at its own wavevectors.", "The remaining notes are on the crystal's structure and ground state.", "The lowest calculated mixture of competing phases rests on the fitted energy of W, with which that metal's compounds are usually off by 0.1 eV for each of its atoms, and seldom by over 0.3. Alloys and other metal-rich compounds of W are left out in r²SCAN+U, and one of them might lower the mixture.", "In rougher runs, whose k-points may differ, another magnetic order lies only 0.1 meV per W above the one that is given, and has a gap in r²SCAN+U that is about 0.4 eV wider.", "A non-collinear magnetic order, of which none was calculated, is likely to be lower."]}, "run_times": {"this_property": ["Drawing of randomly displaced supercells: 2 s on 4 vCPUs (AMD EPYC).", "r²SCAN+U single point, 74 runs (spin-polarised): from 12 s (60 atoms, 2×2×2 k-mesh) to 2.9 min (100 atoms, 12 k-points) on 16 vCPUs, summing to 59 min.", "PBEsol+U single point (20 atoms, 36 k-points, spin-polarised): 15 s on 4 vCPUs (AMD EPYC).", "PBEsol+U single point (20 atoms, 160 k-points, spin-polarised): 14 s on 16 vCPUs (AMD EPYC).", "PBEsol+U relaxation (20 atoms, 36 k-points, spin-polarised, 5 steps): 10 s on 16 vCPUs (AMD EPYC).", "PBEsol+U single point with band energies, 3 runs (20 atoms, 160 k-points, spin-polarised): from 18 s (bands at 17 k-points) to 32 s (bands at 61 k-points) on 16 vCPUs, summing to 81 s.", "PBEsol+U DFPT permittivity and Born charges with their ground state (20 atoms, 72 k-points, further k-points of its own for the field's response, spin-polarised): 70 s on 16 vCPUs (AMD EPYC).", "phono3py and FourPhonon, phonon Boltzmann transport with three-phonon scattering and randomly sampled four-phonon processes, after a fit of force constants to given forces (20 atoms, 315 three-phonon q-points): 7.4 min on 16 vCPUs (AMD EPYC).", "Together these used 18 vCPU-hours."]}}